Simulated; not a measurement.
{"formula": "Cr2IrC", "space_group": "R3m", "property": "electric field gradients and quadrupole couplings", "method": {"name": "r²SCAN", "program": "dft", "known_error": "These runs use the DFT code's usual PAW data, as the ground state did."}, "notes": ["The gradients are for atoms at rest. Vzz is the tensor's principal value of largest size. A coupling is the size of eQVzz/h, for the isotope's tabulated quadrupole moment Q (Stone, IAEA, INDC(NDS)-0833, 2021). A site's number counts its element's sites in the structure's order.", "Spin–orbit coupling is left out, which can move the gradients at and beside Ir. In our tests it moved some heavy elements' by next to nothing, and Bi's in Bi₂Se₃ by over half.", "The gradients are those of the magnetic state, whose order, uneven filling of the orbitals or slight distortion can give a site a gradient or an asymmetry that the structure's symmetry forbids. Where it makes a site's atoms differ, the largest is given. An NQR line leaves out the hyperfine field of that order, which would split it.", "The remaining notes are on the crystal's structure and ground state.", "r²SCAN puts the magnetic metals Cr, Fe and Co too low in energy beside many of their compounds, so one that has been made can seem unstable, most of all where that element is among its competing phases.", "r²SCAN can give a metal moments that are too large, or that the real one lacks, and can choose the wrong order."], "caution": "Some of these results are doubtful; see the notes after them.", "structure": {"cell": {"a": 2.774, "c": 19.538}, "sites": [["Cr", "3a", 0, 0, 0], ["Cr", "3a", 0, 0, 0.2169], ["Ir", "3a", 0, 0, 0.4434], ["C", "3a", 0, 0, 0.6056]], "relaxed_in": "r²SCAN", "starting_structure": "a calculated one from the Alexandria database"}, "values": {"sites": {"Cr1": {"Vzz_1e21_V_per_m2": -0.71, "asymmetry": 0.57, "isotope": "53Cr", "quadrupole_coupling_size_MHz": 2.57, "highest_NQR_line_MHz": 1.35}, "Cr2": {"Vzz_1e21_V_per_m2": 1.0, "asymmetry": 0.35, "isotope": "53Cr", "quadrupole_coupling_size_MHz": 3.63, "highest_NQR_line_MHz": 1.85}, "Ir": {"Vzz_1e21_V_per_m2": -8.56, "asymmetry": 0.01, "Vzz_axis": "along c", "isotope": "191Ir", "quadrupole_coupling_size_MHz": 169, "highest_NQR_line_MHz": 84.4}, "C": {"Vzz_1e21_V_per_m2": 0.43, "asymmetry": 0.3}}}, "ground_state": {"method": "r²SCAN", "program": "dft", "energy_above_hull_meV_per_atom": 57, "magnetic_order": "antiferromagnetic"}, "notes_on_the_results": {"notes": ["By Löwdin's projections in the DFT code, Ir's d orbitals hold 7.86 electrons, and dxy + dx²−y² − (dxz + dyz)/2 − dz² is −0.10, with z along the axis of Vzz. These counts move charge from anions to cations, so they compare only between sites with like neighbours, and to about 0.03 electron. A positive imbalance makes Vzz more positive, but uneven p orbitals, which aren't counted, often outweigh it.", "The gradient at Ir is less sure than the known error says.", "At Cr1, Cr2 and C, a coarser mesh of k-points may change the gradient by up to a quarter, or by 0.04 × 10²¹ V/m² where it is small.", "The remaining notes are on the crystal's structure and ground state.", "In its magnetic order, a distortion shifts atoms by up to 0.02 Å, which is averaged out in the structure that is given."]}, "run_times": {"this_property": ["r²SCAN single point with electric field gradients (8 atoms, 4,320 k-points, spin-polarised): 2.2 min on 16 vCPUs (Intel Xeon).", "r²SCAN single point with electric field gradients on a coarser k-mesh as a check (8 atoms, 2,080 k-points, spin-polarised): 3.6 min on 16 vCPUs (Intel Xeon).", "r²SCAN single point (8 atoms, 3,136 k-points, spin-polarised): 2.4 min on 16 vCPUs (AMD EPYC).", "Together these used 2.2 vCPU-hours."]}}